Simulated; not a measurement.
{"series": "The Σ59 (553)[1-10] symmetric tilt boundary in rock salt crystals", "what_changes": "the crystal", "about": "These values are gathered from the members' own records, and the series may have further members that aren't given here. A pair of members is compared in the methods that have both. The methods disagree on it if two put it in opposite orders, each by more than any stated margin, and it's otherwise too close to tell if one is within that margin. Signs are counted likewise. A percentage is null where the mean size is within the margin. Agreement between methods doesn't show that they're right.", "quantities": [{"quantity": "the boundary's energy, in J/m²", "methods_and_checks": [{"for": ["HfN", "TaC", "TiC", "ZrN"], "about": "DFT at 0 K in the DFT code, on the lowest form that a search with potentials found, but for any that was set aside. r²SCAN relaxed it, and PBEsol and RPBE are single points, scaled to their own bulk volumes. The boundary has the crystal's own composition. The parted faces keep the boundary's repeat, or a small multiple of it, with no larger reconstruction, and may keep part of the boundary. A larger repeat or a further search may find a weaker cut. Our energies of conducting compounds' boundaries have no lab check, as we found no usable measurement."}, {"for": ["MgO"], "about": "DFT at 0 K in the DFT code, on the lowest form that a search with potentials found, but for any that was set aside. r²SCAN relaxed it, and HSE06 and PBEsol are single points, scaled to their own bulk volumes. The boundary has the crystal's own composition. The parted faces keep the boundary's repeat, or a small multiple of it, with no larger reconstruction, and may keep part of the boundary. A larger repeat or a further search may find a weaker cut. Too few measurements could be compared to pass or fail our energies of oxides' boundaries. The mean error of r²SCAN was 0.83 J/m² for 2 loosely measured polycrystals, MgO and Al₂O₃ (45% of their size). Two or three ordered boundaries stood for each."}, {"for": ["TiN"], "about": "DFT at 0 K in the DFT code, on the lowest form that a search with potentials found, but for any that was set aside. r²SCAN relaxed it, and PBEsol and RPBE are single points, scaled to their own bulk volumes. The boundary has the crystal's own composition. The parted faces keep the boundary's repeat, with no larger reconstruction, and may keep part of the boundary. A larger repeat or a further search may find a weaker cut. Our energies of conducting compounds' boundaries have no lab check, as we found no usable measurement."}], "members": [{"member": "HfN", "note": "Few or none of the search's random starts led straight to this form, so a lower one may well exist. The grains are distorted even in their middles (an atom's neighbours lie up to 0.16 Å from their places), so the two boundaries interact. ", "r²SCAN": 1.737, "PBEsol": 2.25, "RPBE": 1.665}, {"member": "MgO", "r²SCAN": 2.402, "HSE06": 2.344, "PBEsol": 2.253}, {"member": "TaC", "r²SCAN": 2.18, "PBEsol": 2.246, "RPBE": 2.014}, {"member": "TiC", "r²SCAN": 2.516, "PBEsol": 2.521, "RPBE": 2.128}, {"member": "TiN", "r²SCAN": 2.478, "PBEsol": 2.539, "RPBE": 2.094}, {"member": "ZrN", "r²SCAN": 2.189, "PBEsol": 2.45, "RPBE": 1.98}], "agreement": {"margin": 0.02, "all methods": {"on_each_member's_sign": {"agree": 6, "disagree": 0}, "on_each_pair's_order": {"agree": 9, "disagree": 2, "too_close_to_tell": 4}}, "PBEsol against r²SCAN": {"on_each_member's_sign": {"agree": 6, "disagree": 0}, "on_each_pair's_order": {"agree": 9, "disagree": 1, "too_close_to_tell": 5}, "mean_difference": 0.126, "mean_absolute_difference_as_percent_of_the_mean_size": 7.8, "mean_absolute_difference_in_changes_between_members_as_percent_of_their_mean_size": 81.6}, "RPBE against r²SCAN": {"on_each_member's_sign": {"agree": 5, "disagree": 0}, "on_each_pair's_order": {"agree": 9, "disagree": 0, "too_close_to_tell": 1}, "mean_difference": -0.244, "mean_absolute_difference_as_percent_of_the_mean_size": 11.0, "mean_absolute_difference_in_changes_between_members_as_percent_of_their_mean_size": 45.8}}}, {"quantity": "the work of separation, in J/m²", "methods_and_checks": [{"for": ["HfN", "TaC", "TiC", "ZrN"], "about": "DFT at 0 K in the DFT code, on the lowest form that a search with potentials found, but for any that was set aside. r²SCAN relaxed it, and PBEsol and RPBE are single points, scaled to their own bulk volumes. The boundary has the crystal's own composition. The parted faces keep the boundary's repeat, or a small multiple of it, with no larger reconstruction, and may keep part of the boundary. A larger repeat or a further search may find a weaker cut. Our energies of conducting compounds' boundaries have no lab check, as we found no usable measurement."}, {"for": ["MgO"], "about": "DFT at 0 K in the DFT code, on the lowest form that a search with potentials found, but for any that was set aside. r²SCAN relaxed it, and HSE06 and PBEsol are single points, scaled to their own bulk volumes. The boundary has the crystal's own composition. The parted faces keep the boundary's repeat, or a small multiple of it, with no larger reconstruction, and may keep part of the boundary. A larger repeat or a further search may find a weaker cut. Too few measurements could be compared to pass or fail our energies of oxides' boundaries. The mean error of r²SCAN was 0.83 J/m² for 2 loosely measured polycrystals, MgO and Al₂O₃ (45% of their size). Two or three ordered boundaries stood for each."}, {"for": ["TiN"], "about": "DFT at 0 K in the DFT code, on the lowest form that a search with potentials found, but for any that was set aside. r²SCAN relaxed it, and PBEsol and RPBE are single points, scaled to their own bulk volumes. The boundary has the crystal's own composition. The parted faces keep the boundary's repeat, with no larger reconstruction, and may keep part of the boundary. A larger repeat or a further search may find a weaker cut. Our energies of conducting compounds' boundaries have no lab check, as we found no usable measurement."}], "members": [{"member": "HfN", "note": "Few or none of the search's random starts led straight to this form, so a lower one may well exist. The grains are distorted even in their middles (an atom's neighbours lie up to 0.16 Å from their places), so the two boundaries interact. ", "r²SCAN": 3.41, "PBEsol": 3.52, "RPBE": 2.5}, {"member": "MgO", "r²SCAN": 2.46, "HSE06": 2.22, "PBEsol": 2.32}, {"member": "TaC", "r²SCAN": 4.55, "PBEsol": 4.94, "RPBE": 3.76}, {"member": "TiC", "r²SCAN": 4.4, "PBEsol": 4.57, "RPBE": 3.58}, {"member": "TiN", "r²SCAN": 3.08, "PBEsol": 3.22, "RPBE": 2.19}, {"member": "ZrN", "r²SCAN": 3.17, "PBEsol": 3.38, "RPBE": 2.43}], "agreement": {"margin": 0.04, "all methods": {"on_each_member's_sign": {"agree": 6, "disagree": 0}, "on_each_pair's_order": {"agree": 15, "disagree": 0}}, "PBEsol against r²SCAN": {"on_each_member's_sign": {"agree": 6, "disagree": 0}, "on_each_pair's_order": {"agree": 15, "disagree": 0}, "mean_difference": 0.147, "mean_absolute_difference_as_percent_of_the_mean_size": 5.5, "mean_absolute_difference_in_changes_between_members_as_percent_of_their_mean_size": 20.3}, "RPBE against r²SCAN": {"on_each_member's_sign": {"agree": 5, "disagree": 0}, "on_each_pair's_order": {"agree": 10, "disagree": 0}, "mean_difference": -0.83, "mean_absolute_difference_as_percent_of_the_mean_size": 22.3, "mean_absolute_difference_in_changes_between_members_as_percent_of_their_mean_size": 10.6}}}, {"quantity": "the excess volume, in Å³/Å²", "methods_and_checks": [{"for": ["HfN", "TaC", "TiC", "ZrN"], "about": "DFT at 0 K in the DFT code, on the lowest form that a search with potentials found, but for any that was set aside. r²SCAN relaxed it, and PBEsol and RPBE are single points, scaled to their own bulk volumes. The boundary has the crystal's own composition. The parted faces keep the boundary's repeat, or a small multiple of it, with no larger reconstruction, and may keep part of the boundary. A larger repeat or a further search may find a weaker cut. Our energies of conducting compounds' boundaries have no lab check, as we found no usable measurement."}, {"for": ["MgO"], "about": "DFT at 0 K in the DFT code, on the lowest form that a search with potentials found, but for any that was set aside. r²SCAN relaxed it, and HSE06 and PBEsol are single points, scaled to their own bulk volumes. The boundary has the crystal's own composition. The parted faces keep the boundary's repeat, or a small multiple of it, with no larger reconstruction, and may keep part of the boundary. A larger repeat or a further search may find a weaker cut. Too few measurements could be compared to pass or fail our energies of oxides' boundaries. The mean error of r²SCAN was 0.83 J/m² for 2 loosely measured polycrystals, MgO and Al₂O₃ (45% of their size). Two or three ordered boundaries stood for each."}, {"for": ["TiN"], "about": "DFT at 0 K in the DFT code, on the lowest form that a search with potentials found, but for any that was set aside. r²SCAN relaxed it, and PBEsol and RPBE are single points, scaled to their own bulk volumes. The boundary has the crystal's own composition. The parted faces keep the boundary's repeat, with no larger reconstruction, and may keep part of the boundary. A larger repeat or a further search may find a weaker cut. Our energies of conducting compounds' boundaries have no lab check, as we found no usable measurement."}], "members": [{"member": "HfN", "note": "Few or none of the search's random starts led straight to this form, so a lower one may well exist. The grains are distorted even in their middles (an atom's neighbours lie up to 0.16 Å from their places), so the two boundaries interact. ", "r²SCAN": 0.51}, {"member": "MgO", "r²SCAN": 0.52}, {"member": "TaC", "r²SCAN": 0.29}, {"member": "TiC", "r²SCAN": 0.42}, {"member": "TiN", "r²SCAN": 0.52}, {"member": "ZrN", "r²SCAN": 0.68}]}]}